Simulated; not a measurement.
{"formula": "NiFe(BO3)2", "space_group": "R-3", "property": "relaxed structure and formation energy", "method": {"name": "r²SCAN+U (U = 2.4 eV on Ni and 2.5 eV on Fe)", "program": "dft", "known_error": "On oxides and halides with a U in our tests, it missed measured formation enthalpies by 0.03 eV per atom and volumes by 1% on average. Its competing phases and elements may have used one too. Put on one zero, their energies agreed within 0.13 meV per atom in nine of ten, but about one magnetic run in fifty ended in another state."}, "notes": ["A learned potential took the relaxation's first steps, and DFT finished it. No distortion of lower symmetry was looked for, except any that an order of spins or orbitals brings, so the crystal may be unstable against one.", "The hull is built from a list of measured and predicted phases of these elements, in the same method. Most of those were relaxed by a learned potential and then loosely by DFT, which in a few left the potential's cell as it was.", "The energies of the metals with a U, and of O₂, F₂ and Cl₂, each have a shift that is fitted to measured formation enthalpies.", "The states at the Fermi level are averaged over about 0.1 eV.", "The formation energy is relative to Ni's fitted energy, Fe's fitted energy, α-rhombohedral B and O₂'s fitted energy.", "Our list of phases has no other structure of this formula, so none was compared.", "r²SCAN+U can choose the wrong magnetic order, or give one to a crystal that really has none."], "caution": "Some of these results are doubtful; see the notes after them.", "structure": {"cell": {"a": 4.598, "c": 14.407}, "sites": [["Ni", "3a", 0, 0, 0], ["Fe", "3b", 0, 0, 0.5], ["B", "6c", 0, 0, 0.2499], ["O", "18f", 0.0031, 0.3001, 0.2495]], "relaxed_in": "r²SCAN+U (U = 2.4 eV on Ni and 2.5 eV on Fe)", "before_relaxation": {"source": "a calculated one from the Open Quantum Materials Database", "space_group": "R-3", "cell": {"a": 4.6, "c": 14.381}, "sites": [["Ni", "3a", 0, 0, 0], ["Fe", "3b", 0, 0, 0.5], ["B", "6c", 0, 0, 0.2487], ["O", "18f", 0.0049, 0.3015, 0.2487]]}}, "values": {"formation_energy_eV_per_atom": -1.968, "energy_above_hull_meV_per_atom": 51, "band_gap_eV": 0.0, "states_at_fermi_level_per_eV_per_atom": 0.17, "unenhanced_sommerfeld_coefficient_mJ_per_K2_per_mol_of_atoms": 0.41, "density_g_per_cm3": 4.38, "volume_Å3_per_atom": 8.79, "magnetic_order": "ferromagnetic", "kind_of_order_is_decided_in_this_method": true, "net_moment_μB_per_formula_unit": 6.0, "dimensions_of_bonding": 3, "is_polar": false, "nearest_neighbours_Å": {"B–O": 1.37, "Fe–O": 2.0, "Ni–O": 2.03}, "neighbours": {"Ni": "6 O at 2.03 Å [NiO₆ octahedron]", "Fe": "6 O at 2.00 Å [FeO₆ octahedron]", "B": "3 O at 1.37 Å", "O": "1 B at 1.37 Å, 1 Fe at 2.00 Å and 1 Ni at 2.03 Å"}, "shortest_distances_of_other_pairs_Å": {"Ni–Fe": 3.58}, "lowest_mixture_of_other_formulas": [{"formula": "FeBO3", "space_group": "R-3c", "share_of_atoms": 0.5, "formation_energy_eV_per_atom": -2.195, "structure_is_from": "the Materials Project"}, {"formula": "NiB2O4", "space_group": "C2/c", "share_of_atoms": 0.28, "formation_energy_eV_per_atom": -2.258, "structure_is_from": "the Materials Project"}, {"formula": "Ni3O2(BO3)", "space_group": "P2/m", "share_of_atoms": 0.18, "formation_energy_eV_per_atom": -1.608, "structure_is_by_analogy": true}, {"formula": "O2", "share_of_atoms": 0.04}], "energy_above_that_mixture_meV_per_atom": 51}, "notes_on_the_results": {"notes": ["Through its 6 O, Ni shares corners with 6 Fe and 6 B. Through its 6 O, Fe shares corners with 6 Ni and 6 B. Through its 3 O, B shares corners with 3 Ni and 3 Fe.", "The Fe ions lie on a symmetry axis and, by a rough count from the net moment, may have their d level partly filled, and no run started from a Jahn–Teller distortion that alternates from ion to ion. So r²SCAN+U could have missed a gap that needs such a distortion, or an order of the orbitals or charges.", "Occupations of the d shells' natural orbitals, out of 1 for each spin, with U = 2.5 eV on Fe and 2.4 eV on Ni: Ni, majority 1.00 × 3, 0.93 × 2 and minority 1.00 × 3, 0.16 × 2; Fe, majority 1.00 × 3, 0.96 × 2 and minority 0.26 × 2, 0.11, 0.07 × 2.", "The electrons with a U may settle in several states, and this is the lowest that a search found in this cell.", "Its electrons could fill whole bands, but these overlap the next by at least 0.71 eV.", "The crystal comes out as a metal with its U, which suits insulators: a U favours moments, and an order of charges or orbitals that would open a gap can be missed."]}, "run_times": {"relaxation_and_ground_state": ["The learned potential PET-OMat, first guess at the structure, which DFT may not use (10 atoms): 12 s on 4 vCPUs (Intel Xeon).", "r²SCAN+U single point, 9 runs (10 atoms): from 6 s (320 k-points, light settings) to 17 s (392 k-points, spin-polarised, light settings) on 4 vCPUs (AMD EPYC), summing to 1.7 min.", "r²SCAN+U single point, 12 runs (spin-polarised): from 9 s (10 atoms, 8×8×8 k-mesh, light settings) to 2.0 min (40 atoms, 400 k-points) on 16 vCPUs (AMD EPYC), summing to 6.2 min.", "r²SCAN+U search for the lowest filling of the orbitals, 3 runs (spin-polarised, light settings): from 5 s (10 atoms, 25 k-points) to 2.5 min (20 atoms, 18 k-points) on 4 vCPUs (AMD EPYC), summing to 2.7 min.", "r²SCAN+U relaxation, 4 runs (spin-polarised): from 21 s (10 atoms, 448 k-points, 6 steps) to 3.1 min (40 atoms, 112 k-points, 13 steps) on 16 vCPUs (AMD EPYC), summing to 6.3 min.", "r²SCAN+U single point (10 atoms, 100 k-points, spin-polarised): 20 s on 4 vCPUs (AMD EPYC).", "r²SCAN+U single point with band energies, 2 runs (10 atoms, 1,600 k-points, spin-polarised): 15 s (bands at 14 k-points) and 25 s (bands at 432 k-points) on 16 vCPUs (AMD EPYC).", "Together these used 3.9 vCPU-hours."]}}